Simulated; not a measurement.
{"formula": "Na2LiUS4", "space_group": "P2/m", "property": "electric field gradients and quadrupole couplings", "method": {"name": "r²SCAN", "program": "dft", "known_error": "In our tests on 74 crystals, none a known magnet or with a U, 83 quadrupole couplings lay typically 10% from the measured ones, but small ones can be far off, and in four salts with nearly degenerate d orbitals Fe's Mössbauer splittings were mostly 1.6 to 3 times too large."}, "notes": ["The gradients are for atoms at rest. Vzz is the tensor's principal value of largest size. A coupling is the size of eQVzz/h, for the isotope's tabulated quadrupole moment Q (Stone, IAEA, INDC(NDS)-0833, 2021). A site's number counts its element's sites in the structure's order.", "Spin–orbit coupling is left out, which can move the gradients at and beside U. In our tests it moved some heavy elements' by next to nothing, and Bi's in Bi₂Se₃ by over half.", "The gradients are those of the magnetic state, whose order, uneven filling of the orbitals or slight distortion can give a site a gradient or an asymmetry that the structure's symmetry forbids. Where it makes a site's atoms differ, the largest is given. An NQR line leaves out the hyperfine field of that order, which would split it.", "The remaining notes are on the crystal's structure and ground state.", "A partly filled 5f shell has several states in r²SCAN, and a calculation can end in one that is up to 0.1 eV per atom above the lowest, with another gap and another ranking of the magnetic orders.", "The ground state's moments on uranium are the spins alone, without the orbital moments that spin–orbit coupling brings. The real moments on uranium, and their order, may be quite different, or they may vanish.", "r²SCAN puts the filled 5f levels of uranium too high and the empty ones too low, so the real gap may be much wider than r²SCAN's.", "With spin–orbit coupling a gap in r²SCAN is usually too narrow, so it needn't be nearer the real one than the gap without.", "r²SCAN can choose the wrong magnetic order, or give one to a crystal that really has none."], "caution": "Some of these results are doubtful; see the notes after them.", "values": {"sites": {"Na1": {"Vzz_1e21_V_per_m2": -0.36, "asymmetry": 0.28, "Vzz_axis": "at 19° to its shortest bond (to S)", "isotope": "23Na", "quadrupole_coupling_size_MHz": 0.917, "highest_NQR_line_MHz": 0.465}, "Na2": {"Vzz_1e21_V_per_m2": -0.39, "asymmetry": 0.7, "Vzz_axis": "at 37° to its shortest bond (to S)", "isotope": "23Na", "quadrupole_coupling_size_MHz": 0.987, "highest_NQR_line_MHz": 0.533}, "Li": {"Vzz_1e21_V_per_m2": -0.023, "asymmetry": 0.99, "isotope": "7Li", "quadrupole_coupling_size_MHz": 0.023, "highest_NQR_line_MHz": 0.013}, "U": {"Vzz_1e21_V_per_m2": null}, "S1": {"Vzz_1e21_V_per_m2": -0.39, "asymmetry": 0.25, "isotope": "33S", "quadrupole_coupling_size_MHz": 0.656, "highest_NQR_line_MHz": 0.331}, "S2": {"Vzz_1e21_V_per_m2": -2.76, "asymmetry": 0.01, "isotope": "33S", "quadrupole_coupling_size_MHz": 4.63, "highest_NQR_line_MHz": 2.32}}}, "structure": {"cell": {"a": 6.55, "b": 4.009, "c": 6.862, "beta": 107.81}, "sites": [["Na", "1a", 0, 0, 0], ["Na", "1e", 0.5, 0.5, 0], ["Li", "1f", 0, 0.5, 0.5], ["U", "1g", 0.5, 0, 0.5], ["S", "2m", 0.258, 0, 0.7233], ["S", "2n", 0.2627, 0.5, 0.2799]], "relaxed_in": "r²SCAN", "starting_structure": "a calculated one from the Alexandria database"}, "ground_state": {"method": "r²SCAN", "program": "dft", "energy_above_hull_meV_per_atom": 20, "magnetic_order": "antiferromagnetic"}, "notes_on_the_results": {"notes": ["In 10²¹ V/m², Vzz comes out as +25.0 (asymmetry 0.89) at U. That isn't given as a value, since the f shell may be partly filled, and this calculation can't be relied on for which of its orbitals are filled.", "Where the asymmetry is near 1, Vzz's sign and axis say little."]}, "run_times": {"this_property": ["r²SCAN single point with electric field gradients (16 atoms, 120 k-points, spin-polarised): 31 s on 16 vCPUs (Intel Xeon)."]}}